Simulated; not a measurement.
{"formula": "Ca2WO5", "space_group": "C2", "property": "electronic permittivity and Born charges", "method": {"name": "HSE06 perturbation theory, with the ions held, on the structure from r²SCAN", "program": "dft", "known_error": "In our tests of HSE06 on 19 crystals without moments, the electronic permittivity was typically 2% from the measured one, and at worst 35% too low."}, "notes": ["The indices and the reflectance, at normal incidence, hold well below the gap and above the vibrations, and the polarisability is by Clausius and Mossotti's relation. A single permittivity is a mean over directions, and the single index and the reflectance follow from the mean electronic permittivity. The principal indices are listed lowest first, and the birefringence is their spread.", "Tensors have x along a and y in the plane of a and b, and a Born tensor is that of the atom at its site's listed position, with a row for each direction of the field. An element's sites are numbered in the structure's order.", "The structure's stability wasn't tested in HSE06.", "The values leave out spin–orbit coupling.", "The remaining notes are on the crystal's structure and ground state.", "In a wide-gap oxide of Ti, V, Nb, Ta, Mo or W, the gap in r²SCAN is typically 0 to 15% below the measured edge of absorption, by our tests."], "caution": "The crystal's structure or ground state is in some doubt; see the notes after the results.", "values": {"electronic_permittivity": 3.26, "refractive_index": 1.8, "principal_refractive_indices": [1.771, 1.789, 1.853], "birefringence": 0.083, "reflectance_below_the_gap": 0.082, "electronic_polarisability_Å3_per_formula_unit": 12.3, "electronic_permittivity_tensor": [[3.35, 0, -0.11], [0, 3.14, 0], [-0.11, 0, 3.28]], "born_charges_e": [{"site": "Ca", "mean": 2.41, "tensor": [[2.51, 0, -0.11], [-0.17, 2.14, -0.12], [-0.08, 0.01, 2.58]]}, {"site": "W", "mean": 6.01, "tensor": [[6.52, 0, -0.42], [0, 5.54, 0], [-0.45, 0, 5.97]]}, {"site": "O1", "mean": -1.96, "tensor": [[-1.07, 0, -0.17], [0, -4.11, 0], [-0.15, 0, -0.71]]}, {"site": "O2", "mean": -2.25, "tensor": [[-2.01, -0.16, 0.86], [-0.12, -1.08, 0.31], [0.85, 0.38, -3.66]]}, {"site": "O3", "mean": -2.18, "tensor": [[-3.22, 0.31, -0.45], [0.24, -1.78, 0.08], [-0.46, 0.09, -1.55]]}]}, "structure": {"cell": {"a": 10.569, "b": 4.235, "c": 6.499, "beta": 124.26}, "sites": [["Ca", "4c", 0.1921, 0, 0.7394], ["W", "2a", 0, 0.0601, 0], ["O", "2a", 0, 0.4825, 0], ["O", "4c", 0.0452, 0.9807, 0.3191], ["O", "4c", 0.2108, -0.0009, 0.1251]], "relaxed_in": "r²SCAN", "starting_structure": "a calculated one from the Alexandria database"}, "ground_state": {"method": "r²SCAN", "program": "dft", "energy_above_hull_meV_per_atom": 71, "magnetic_order": "none"}, "notes_on_the_results": {"notes": ["The remaining notes are on the crystal's structure and ground state.", "Another structure of this formula, one from the Materials Project in space group P2_1/c, lies 29 meV per atom below the crystal."]}, "run_times": {"this_property": ["HSE06 single point (8 atoms, 24 k-points): 48 s on 16 vCPUs (AMD EPYC).", "HSE06 DFPT permittivity and Born charges with their ground state (8 atoms, 24 k-points): 7.1 min on 16 vCPUs (AMD EPYC).", "HSE06 DFPT permittivity and Born charges with their ground state (8 atoms, 100 k-points, 120-point k-mesh for the field's response in a reduced basis, 3×3×3 k-mesh for the exact exchange in that response): 43 min on 32 vCPUs (Intel Xeon).", "Together these used 25 vCPU-hours."]}}